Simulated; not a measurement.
{"formula": "Cu2Ag", "space_group": "I4/mmm", "property": "Bader charges", "method": {"name": "r²SCAN, with Bader's analysis of the density", "program": "our DFT code", "known_error": "In our tests on over 100 crystals, our DFT code's and VASP's mean charges of an element differed by 0.01 e in the median, and by about 0.3 e at most, in perchlorates, where our DFT code's match a calculation with all the electrons."}, "notes": ["Sites are numbered by element in the order of the structure's list, and are given only where an element's atoms differ by 0.05 e or more.", "A Bader charge is not an oxidation state: in a salt it's usually smaller, and in an alloy it also counts how the atoms share the space.", "Our own script averages the atoms' charges, and gives any maximum of the density on a bond between two like atoms of a non-metal or metalloid to those atoms.", "Electrons between the atoms, as in an electride, count as an atom's unless the density has a maximum there."], "structure": {"cell": {"a": 2.842, "c": 29.895}, "sites": [["Cu", "4e", 0, 0, 0.1309], ["Cu", "4e", 0, 0, 0.2262], ["Cu", "4e", 0, 0, 0.3214], ["Ag", "2a", 0, 0, 0], ["Ag", "4e", 0, 0, 0.4292]], "relaxed_in": "r²SCAN", "starting_structure": "a calculated one from the Open Quantum Materials Database"}, "values": {"mean_charges_e": {"Cu": 0.02, "Ag": -0.03}, "charges_of_unlike_sites_e": {"Cu1": 0.05, "Cu2": 0.0, "Cu3": 0.0}, "mean_basin_volumes_Å3": {"Cu": 11.7, "Ag": 16.8}}, "ground_state": {"method": "r²SCAN", "program": "our DFT code", "energy_above_hull_meV_per_atom": 52, "magnetic_order": "none"}, "run_times": {"this_property": ["Our DFT code, r²SCAN single point with Bader charges (9 atoms, 784 k-points): 29 s on 4 vCPUs (AMD EPYC)."]}}